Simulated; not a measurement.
{"material": "amorphous Ti₅₆Co₄₄", "nominal_atomic_percent": {"Co": 44.0, "Ti": 56.0}, "how_its_cells_were_made": "The learned potential PET-OMat-S 1.0 cooled 6 melts of about 100 atoms (starting temperature 1600 to 1700 K) at 12 to 13 K/ps, with its pressure corrected to DFT's, to 45% of their starting temperature, and then to 300 K in a few ps. VASP, in r²SCAN at one k-point, with collinear spin from a ferromagnetic start, then relaxed each glass's atoms and volume at 0 K. So fast a quench leaves more disorder than a real glass has, and the composition may really crystallise or unmix.", "cell": "Number 5 of 6. One cell's values scatter about the glass's.", "atoms_in_the_cell": {"Co": 44, "Ti": 56}, "structure": {"method": "A learned potential's quench, relaxed in r²SCAN by VASP.", "cubic_cell_side_angstrom": 11.124, "positions_angstrom": {"Co": [[7.59, 0.01, 5.35], [4.05, 10.2, 3.7], [0.25, 6.48, 4.36], [3.66, 1.19, 2.26], [4.66, 5.45, 8.8], [5.87, 3.49, 4.58], [8.58, 1.94, 1.01], [9.77, 2.44, 3.33], [0.67, 4.5, 2.79], [7.19, 2.95, 7.66], [6.7, 8.75, 1.09], [1.95, 1.37, 9.65], [6.74, 7.7, 5.32], [3.02, 11.06, 7.49], [3.38, 8.58, 7.38], [11.03, 2.2, 8.08], [1.73, 10.97, 0.63], [10.77, 0.92, 1.82], [2.34, 4.72, 7.73], [9.21, 5.65, 2.01], [10.47, 2.61, 5.73], [7.53, 4.11, 0.26], [5.62, 4.7, 2.24], [8.33, 6.93, 7.77], [5.32, 9.65, 8.36], [7.54, 5.7, 3.94], [9.35, 3.45, 9.8], [4.04, 0.96, 10.98], [9.4, 7.99, 0.58], [8.89, 9.38, 4.69], [0.5, 6.53, 10.39], [10.7, 10.26, 10.88], [3.04, 4.02, 5.33], [5.54, 3.11, 9.82], [2.97, 7.29, 0.8], [5.98, 11.08, 1.66], [5.68, 1.63, 6.14], [1.09, 8.46, 8.41], [3.73, 6.15, 6.46], [0.82, 0.74, 6.15], [8.76, 10.62, 9.2], [0.19, 8.82, 4.38], [3.81, 3.31, 0.72], [6.87, 0.4, 7.76]], "Ti": [[3.21, 10.02, 9.64], [10.66, 9.65, 2.21], [3.45, 1.44, 5.2], [3.23, 3.42, 9.61], [1.68, 2.21, 0.98], [8.0, 2.37, 5.29], [9.96, 8.56, 9.35], [4.8, 3.76, 7.05], [5.49, 7.38, 7.56], [4.89, 5.23, 0.06], [7.63, 1.82, 9.74], [2.5, 5.89, 3.73], [2.06, 5.05, 0.83], [7.4, 7.99, 9.83], [10.52, 1.42, 10.43], [5.93, 2.22, 0.99], [0.76, 4.52, 6.03], [0.56, 4.14, 9.4], [0.67, 10.86, 8.53], [1.75, 11.12, 3.08], [8.25, 0.48, 2.87], [5.7, 1.13, 3.75], [4.85, 7.31, 2.31], [8.5, 7.89, 2.92], [6.38, 9.49, 3.62], [9.7, 4.63, 4.28], [1.67, 7.21, 6.2], [8.48, 10.4, 0.38], [10.54, 9.25, 6.63], [2.12, 8.43, 2.89], [5.14, 10.43, 6.09], [5.14, 5.64, 4.54], [3.69, 3.42, 3.04], [9.26, 0.87, 7.39], [2.61, 6.63, 9.12], [2.1, 2.32, 7.37], [7.19, 6.29, 1.09], [3.91, 9.92, 1.25], [7.69, 3.57, 2.68], [10.35, 0.26, 4.58], [1.07, 2.54, 3.96], [2.05, 9.93, 5.66], [9.33, 3.94, 7.45], [9.41, 5.83, 10.45], [10.75, 6.37, 7.93], [10.28, 3.69, 1.09], [4.15, 8.11, 4.99], [7.01, 5.0, 9.12], [1.25, 8.68, 0.03], [7.15, 5.28, 6.33], [4.82, 7.89, 10.53], [6.01, 10.56, 10.25], [0.09, 6.74, 1.85], [4.75, 1.25, 8.42], [7.67, 9.29, 7.22], [9.25, 7.09, 5.52]]}}, "density": {"method": "The volume that VASP's r²SCAN gave after the learned potential's quench.", "known_error": "Against 31 measured amorphous metals it was 3% high on average, and its root-mean-square error in a change was 9%.", "g_per_cm3": 6.36}}